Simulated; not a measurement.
{"formula": "Ga2Al2GeO8", "space_group": "C2/m", "property": "spin–orbit splittings at the band edges", "method": {"name": "r²SCAN with spin–orbit coupling", "program": "dft", "known_error": "In our tests on 11 semiconductors with no atom heavier than tellurium, r²SCAN's split-off energies were typically 5% under the measured ones (in Carrier and Wei, arXiv:cond-mat/0403409), while its gaps are usually too narrow, and its spin splittings have had only one test against measurement (Sakano et al., arXiv:1205.3005)."}, "notes": ["The bands, and so the gap, were made self-consistent with spin–orbit coupling, with no atom moved.", "The crystal has an inversion, which with time reversal keeps every level twofold, so no band's spins are split.", "Coordinates of k are in the reciprocal axes of the conventional cell.", "The remaining notes are on the crystal's structure and ground state.", "The gap in r²SCAN is typically 20 to 30% too narrow, by our tests."], "caution": "The crystal's structure or ground state is in some doubt; see the notes after the results.", "values": {"r²SCAN_gap_without_the_coupling_eV": 3.94, "r²SCAN_gap_with_the_coupling_eV": 3.95, "valence_top_at": "near k = (0.58, 0, −0.37)", "conduction_bottom_at": "Γ", "valence_spin_splitting_meV": 0, "valence_spin_splitting_coefficient_α_eV_Å": 0, "conduction_spin_splitting_meV": 0, "conduction_spin_splitting_coefficient_α_eV_Å": 0}, "structure": {"cell": {"a": 12.064, "b": 2.965, "c": 9.266, "beta": 124.79}, "sites": [["Ga", "4i", 0.237, 0, 0.6386], ["Al", "4i", 0.4648, 0, 0.285], ["Ge", "2a", 0, 0, 0], ["O", "4i", 0.1021, 0, 0.6945], ["O", "4i", 0.1658, 0, 0.2123], ["O", "4i", 0.3583, 0, 0.5413], ["O", "4i", 0.4462, 0, 0.0819]], "relaxed_in": "r²SCAN", "starting_structure": "a calculated one from the Open Quantum Materials Database"}, "ground_state": {"method": "r²SCAN", "program": "dft", "energy_above_hull_meV_per_atom": 23, "magnetic_order": "none"}, "notes_on_the_results": {"notes": ["Without the coupling, neither edge is a threefold level that lies clear of the other bands, so no split-off energy is given.", "The remaining notes are on the crystal's structure and ground state.", "Another structure of this formula, one from OQMD in space group C2/m too but with its atoms arranged differently, lies 18 meV per atom below the crystal."]}, "run_times": {"this_property": ["r²SCAN+SOC single point with band energies (13 atoms, 81 k-points, with a search for the band edges over many further k-points): 9 s on 16 vCPUs (AMD EPYC)."]}}